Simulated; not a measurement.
{"material": "amorphous Ti₀.₆Sr₀.₄O₁.₆ on Si", "family": "amorphous insulators on silicon, germanium and other cubic channels", "design": {"channel": "Si", "host": "Ti", "guest": "Sr", "share": 0.4, "nitrogen": 0}, "what": "one cell of amorphous Ti₀.₆Sr₀.₄O₁.₆", "formula": "Sr16Ti24O64", "method": "Quenched from the melt with the learned potential PET-MAD, which also gave the vibrations, and relaxed with its cell in r²SCAN (our DFT code). The gap with vibrations is from one snapshot, so its difference from the gap at rest is noisy. A gap is at Γ. It passes over one filled level for every 20 anions, and up to as many empty ones that are spread over fewer than ten atoms. The optical permittivity is from r²SCAN in VASP.", "check_against_measurements": {"summary": "This method failed its check, against internal photoemission from one group on 12 channels and photoemission from seven groups on silicon. Between channels, a change in the insulator's conduction edge over the channel's valence edge was 0.68 eV off (root mean square), where 0.5 was allowed and predicting no change gives 0.70. A change of insulator was 0.69 eV off for electrons, against 0.64, and 0.87 for holes, against 0.92. Without silica, both were about twice as far off as predicting no change. Against internal photoemission, the conduction edges of insulators other than silica lay 0.5 eV too low on silicon, on average, and 0.5 eV too high on germanium. Barriers for holes were 0.7 eV too high on average, and Al₂O₃'s and HfO₂'s on silicon 0.9 to 2.3 eV too high. Nine of the alloy channels weren't compared, SiGe among them. The channel's gap, which the barrier for electrons subtracts, is unchecked, as are the density, the permittivity and the bonds.", "properties": {}}, "caveats": ["By our own rule, a cell is partly crystallised if its cations' strongest Bragg peak is over half a perfect crystal's. Glassy ones have 0.15 to 0.4 of it, and some lie between.", "The hybrid's gaps of these glasses can miss those of real films by about 2 eV either way. Silica's is 9.9 eV against a measured 8.9 (Afanas'ev and Stesmans, 2000)."], "quench_ps": 14.1, "partly_crystallised": false, "density_g_cm3": 3.725, "optical_permittivity_zz": 3.647, "gap_ev": {"r2scan": 3.764, "hse06": 4.827, "dielectric_dependent_pbe0": 5.832, "dielectric_dependent_pbe0_with_vibrations": 5.772}, "cations": {"Sr": {"anions_around": 6.875, "median_bond_angstrom": 2.566}, "Ti": {"anions_around": 5.042, "median_bond_angstrom": 1.901}}, "largest_force_left_ev_angstrom": 0.037, "structure_from_learned_potential": {"lattice_angstrom": [[11.748, 0.0, 0.0], [0.0, 11.748, 0.0], [0.0, 0.0, 11.748]], "sites_fractional": [["O", 0.0687, 0.6443, 0.5607], ["O", 0.1542, 0.7681, 0.8221], ["O", 0.2544, 0.6916, 0.1485], ["O", 0.7156, 0.9087, 0.7274], ["O", 0.5799, 0.0013, 0.1446], ["O", 0.4769, 0.3896, 0.0669], ["Ti", 0.5538, 0.2626, 0.075], ["Ti", 0.7133, 0.5754, 0.4315], ["Ti", 0.4646, 0.9404, 0.0608], ["O", 0.3585, 0.9679, 0.2021], ["Ti", 0.4064, 0.0165, 0.8329], ["O", 0.6546, 0.2338, 0.9563], ["O", 0.0845, 0.8639, 0.1081], ["Ti", 0.6861, 0.0994, 0.2623], ["Ti", 0.6227, 0.5604, 0.7847], ["O", 0.2681, 0.492, 0.459], ["Sr", 0.1329, 0.9654, 0.9431], ["Ti", 0.4743, 0.2379, 0.7019], ["O", 0.3141, 0.4764, 0.9081], ["O", 0.0362, 0.6479, 0.0409], ["Sr", 0.5955, 0.8338, 0.2812], ["Sr", 0.4702, 0.9939, 0.5341], ["Ti", 0.1222, 0.5332, 0.4559], ["O", 0.6912, 0.682, 0.7144], ["O", 0.7522, 0.77, 0.1031], ["O", 0.1355, 0.2511, 0.6183], ["Sr", 0.6647, 0.3117, 0.4995], ["O", 0.1563, 0.0606, 0.7434], ["O", 0.7643, 0.1653, 0.382], ["O", 0.8022, 0.6797, 0.5188], ["Sr", 0.163, 0.0525, 0.2814], ["O", 0.764, 0.1362, 0.7767], ["O", 0.8278, 0.9104, 0.5303], ["O", 0.3537, 0.9474, 0.7108], ["Ti", 0.8123, 0.6645, 0.1928], ["O", 0.0758, 0.8716, 0.6242], ["Sr", 0.9092, 0.4758, 0.9679], ["O", 0.5374, 0.9497, 0.9043], ["O", 0.7555, 0.9651, 0.3039], ["Sr", 0.4242, 0.5957, 0.0405], ["O", 0.1479, 0.1434, 0.0703], ["O", 0.2422, 0.5816, 0.6925], ["O", 0.3549, 0.1707, 0.8209], ["Ti", 0.0948, 0.7272, 0.17], ["Ti", 0.0132, 0.256, 0.5225], ["Sr", 0.7211, 0.7857, 0.9066], ["Sr", 0.4141, 0.6368, 0.52], ["O", 0.0198, 0.3395, 0.0862], ["O", 0.1322, 0.2683, 0.8703], ["O", 0.0756, 0.2319, 0.3899], ["Ti", 0.0241, 0.72, 0.8987], ["O", 0.3336, 0.9679, 0.9599], ["Ti", 0.164, 0.7175, 0.6698], ["Ti", 0.7927, 0.1481, 0.9798], ["O", 0.0191, 0.4194, 0.4976], ["O", 0.8708, 0.2811, 0.9052], ["O", 0.7491, 0.4634, 0.8083], ["O", 0.2533, 0.0276, 0.5044], ["O", 0.4647, 0.7967, 0.1036], ["O", 0.9405, 0.7421, 0.2418], ["O", 0.5776, 0.2265, 0.2276], ["O", 0.4696, 0.2134, 0.5544], ["Ti", 0.3157, 0.8051, 0.2422], ["Sr", 0.2901, 0.297, 0.0268], ["O", 0.331, 0.3331, 0.6972], ["O", 0.331, 0.1881, 0.293], ["O", 0.5889, 0.5192, 0.4943], ["Ti", 0.4439, 0.109, 0.2375], ["O", 0.1767, 0.8224, 0.3074], ["Sr", 0.9258, 0.995, 0.7142], ["Ti", 0.3356, 0.4815, 0.7616], ["O", 0.9275, 0.1235, 0.5438], ["Ti", 0.2128, 0.9501, 0.624], ["O", 0.5408, 0.0531, 0.3514], ["O", 0.7972, 0.4524, 0.4158], ["O", 0.5944, 0.8155, 0.5212], ["O", 0.8452, 0.3223, 0.6496], ["Ti", 0.7678, 0.3037, 0.7767], ["O", 0.2734, 0.7905, 0.5945], ["O", 0.5339, 0.0865, 0.7329], ["Sr", 0.885, 0.9324, 0.1327], ["O", 0.9732, 0.9913, 0.3449], ["Ti", 0.7205, 0.7984, 0.5951], ["O", 0.411, 0.7559, 0.346], ["O", 0.4767, 0.5356, 0.7234], ["O", 0.7824, 0.1399, 0.136], ["O", 0.6071, 0.3116, 0.7157], ["O", 0.935, 0.8436, 0.8949], ["Ti", 0.0383, 0.2198, 0.9972], ["Sr", 0.8959, 0.5297, 0.6398], ["Ti", 0.8564, 0.0318, 0.4278], ["Sr", 0.9968, 0.7952, 0.4353], ["O", 0.4377, 0.1571, 0.0718], ["Sr", 0.288, 0.2853, 0.4691], ["O", 0.9614, 0.613, 0.8145], ["O", 0.5943, 0.6168, 0.918], ["O", 0.7429, 0.0019, 0.9482], ["O", 0.8363, 0.5235, 0.1468], ["Ti", 0.6619, 0.0243, 0.8112], ["Sr", 0.952, 0.4027, 0.2754], ["O", 0.6934, 0.6535, 0.2977], ["Ti", 0.2061, 0.21, 0.752], ["O", 0.0786, 0.5755, 0.3182], ["O", 0.9485, 0.0888, 0.9762]]}, "structure_after_r2scan": {"lattice_angstrom": [[11.858, -0.184, 0.236], [-0.184, 11.715, -0.033], [0.236, -0.033, 11.478]], "sites_fractional": [["O", 0.0718, 0.6452, 0.5496], ["O", 0.1514, 0.7962, 0.8271], ["O", 0.2567, 0.6858, 0.146], ["O", 0.7031, 0.9077, 0.7215], ["O", 0.5879, 0.0036, 0.1503], ["O", 0.4909, 0.3882, 0.0748], ["Ti", 0.5691, 0.2656, 0.0844], ["Ti", 0.6999, 0.5748, 0.4322], ["Ti", 0.4701, 0.9486, 0.0664], ["O", 0.3645, 0.9735, 0.2141], ["Ti", 0.4086, 0.0206, 0.8372], ["O", 0.6618, 0.2291, 0.955], ["O", 0.0756, 0.8266, 0.066], ["Ti", 0.6926, 0.0938, 0.2662], ["Ti", 0.6255, 0.5549, 0.7847], ["O", 0.267, 0.5025, 0.4488], ["Sr", 0.1471, 0.9759, 0.9505], ["Ti", 0.4724, 0.2413, 0.7001], ["O", 0.3194, 0.4726, 0.9248], ["O", 0.0452, 0.618, 0.0351], ["Sr", 0.5935, 0.8294, 0.2821], ["Sr", 0.4587, 0.985, 0.5377], ["Ti", 0.1237, 0.5395, 0.4397], ["O", 0.689, 0.6817, 0.7154], ["O", 0.7459, 0.7741, 0.1064], ["O", 0.1285, 0.2635, 0.6323], ["Sr", 0.6393, 0.3055, 0.4677], ["O", 0.1518, 0.0634, 0.7506], ["O", 0.7738, 0.1649, 0.3846], ["O", 0.7965, 0.6794, 0.5131], ["Sr", 0.1703, 0.0584, 0.306], ["O", 0.7555, 0.1396, 0.7351], ["O", 0.8265, 0.9083, 0.528], ["O", 0.3462, 0.9443, 0.7252], ["Ti", 0.8038, 0.6609, 0.186], ["O", 0.0621, 0.8702, 0.6271], ["Sr", 0.9195, 0.4698, 0.95], ["O", 0.5406, 0.9572, 0.9068], ["O", 0.7568, 0.9621, 0.3048], ["Sr", 0.433, 0.5909, 0.0545], ["O", 0.1515, 0.1479, 0.0966], ["O", 0.2388, 0.5799, 0.7077], ["O", 0.3533, 0.1724, 0.8261], ["Ti", 0.0969, 0.7005, 0.1611], ["Ti", 0.011, 0.2597, 0.5317], ["Sr", 0.7037, 0.7934, 0.9098], ["Sr", 0.4067, 0.6436, 0.5291], ["O", 0.9914, 0.331, 0.0892], ["O", 0.1417, 0.2704, 0.8874], ["O", 0.087, 0.2335, 0.4002], ["Ti", 0.0299, 0.7333, 0.914], ["O", 0.3395, 0.9786, 0.976], ["Ti", 0.1453, 0.7025, 0.6882], ["Ti", 0.7994, 0.1534, 0.9775], ["O", 0.0213, 0.4255, 0.4817], ["O", 0.8689, 0.2753, 0.8807], ["O", 0.7563, 0.4639, 0.7924], ["O", 0.2498, 0.0137, 0.5114], ["O", 0.4625, 0.8016, 0.1061], ["O", 0.9344, 0.7322, 0.2345], ["O", 0.5904, 0.2335, 0.2411], ["O", 0.4567, 0.2111, 0.5525], ["Ti", 0.3119, 0.8083, 0.2386], ["Sr", 0.3083, 0.2869, 0.0313], ["O", 0.3317, 0.3372, 0.7026], ["O", 0.3424, 0.1945, 0.3057], ["O", 0.5717, 0.5151, 0.49], ["Ti", 0.4527, 0.1132, 0.2504], ["O", 0.1673, 0.8304, 0.289], ["Sr", 0.9239, 0.9934, 0.7257], ["Ti", 0.3348, 0.4837, 0.7736], ["O", 0.937, 0.1175, 0.5468], ["Ti", 0.2029, 0.9358, 0.6352], ["O", 0.5479, 0.0567, 0.3625], ["O", 0.7836, 0.4538, 0.4136], ["O", 0.5895, 0.8077, 0.5174], ["O", 0.867, 0.3253, 0.6332], ["Ti", 0.7734, 0.3019, 0.7552], ["O", 0.2596, 0.7836, 0.6077], ["O", 0.5291, 0.0894, 0.7284], ["Sr", 0.8934, 0.9254, 0.13], ["O", 0.9732, 0.9928, 0.3361], ["Ti", 0.7154, 0.7983, 0.5905], ["O", 0.3963, 0.7648, 0.3518], ["O", 0.4752, 0.5401, 0.7318], ["O", 0.7875, 0.1412, 0.1353], ["O", 0.6078, 0.3149, 0.7008], ["O", 0.915, 0.8254, 0.8988], ["Ti", 0.0472, 0.214, 0.0146], ["Sr", 0.8986, 0.5371, 0.6292], ["Ti", 0.8603, 0.0344, 0.4293], ["Sr", 0.9936, 0.7974, 0.4303], ["O", 0.4533, 0.1572, 0.0823], ["Sr", 0.284, 0.3, 0.477], ["O", 0.0094, 0.6276, 0.7912], ["O", 0.6019, 0.6067, 0.9247], ["O", 0.7555, 0.0121, 0.9258], ["O", 0.8271, 0.5229, 0.1283], ["Ti", 0.6599, 0.0326, 0.7986], ["Sr", 0.937, 0.4089, 0.2738], ["O", 0.6806, 0.6451, 0.2932], ["Ti", 0.2048, 0.2115, 0.7576], ["O", 0.0816, 0.5804, 0.2961], ["O", 0.958, 0.0895, 0.9751]]}, "run_times": ["r²SCAN and HSE06 on the channel's crystal in our DFT code (8 atoms): 26 s on 16 vCPUs (Intel Xeon).", "melt, quench and vibrations of the glass with PET-MAD, 6 runs (104 atoms): 2,027 to 2,237 s each on 4 vCPUs (AMD EPYC).", "r²SCAN relaxation of the glass in our DFT code, 6 runs (104 atoms): 113 to 345 s each on 16 vCPUs (AMD EPYC).", "levels of the glass in our DFT code, once with HSE06 and twice with dielectric-dependent PBE0, 6 runs (104 atoms): 245 to 674 s each on 16 vCPUs (AMD EPYC, Intel Xeon).", "melt and quench of the insulator on the channel with PET-MAD, 10 runs (221 atoms): 773 to 1,249 s each on 16 vCPUs (AMD EPYC, Intel Xeon).", "r²SCAN relaxation of the stack in our DFT code, 10 runs (221 atoms): 210 to 404 s each on 16 vCPUs (AMD EPYC, Intel Xeon)."]}